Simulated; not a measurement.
{"series": "Core levels after adsorption of Cr(CO)6 on Ru(0001)", "what_changes": "how the surface is ended", "about": "These values are gathered from the members' own records, and the series may have further members that aren't given here. A pair of members is compared in the methods that have both. The methods disagree on it if two put it in opposite orders, each by more than any stated margin, and it's otherwise too close to tell if one is within that margin. Signs are counted likewise. A percentage is null where the mean size is within the margin. Agreement between methods doesn't show that they're right.", "quantities": [{"quantity": "Cr 2p3/2 binding energy from the Fermi level, in eV", "methods_and_checks": ["Plane-wave PAW DFT in VASP 6.6.1, as the difference of total energies with and without a core hole, corrected on a surface for the hole's periodic images. Each functional takes the same structure, which r²SCAN+rVV10 in our DFT code relaxed, mostly from a learned potential's proposal. Each element's binding energies are tied to one measured line, so the functionals' agreement on their size shows little, and it's their changes between members that test them. The runs have a frozen core, and on our test molecules r²SCAN's 2p shifts of Al, Si, P and S were on average 6 to 7% larger than all-electron PySCF's, by up to 0.6 eV, and some metals' were off by as large a share or more. A small shift whose initial- and final-state parts nearly cancel can be off by a larger one. A member with unlike atoms of an element gives the sort that its note names. Unless the quantity names an element, that atom can be of another element from one member to the next, as the one that binds comes first. Outside metals each face has its own zero, its vacuum level, so a change of binding energy between faces includes that of their potentials, and spectra wouldn't show it as it stands. Members can differ in their site and coverage, and their own records have the known errors."], "members": [{"member": "bare Ru(0001)", "note": "2p3/2 of Cr in Cr(CO)6, bonded to 6 C, and to 3 Ru of the surface; its sort is unchecked against measurements", "r²SCAN": 574.29, "RPBE": 574.37, "PBEsol": 574.33}, {"member": "Ru(0001), with a quarter layer of O in hcp hollows (2×2)", "note": "2p3/2 of Cr in Cr(CO)6, bonded to 6 C, and to 3 Ru of the surface; its sort is unchecked against measurements", "r²SCAN": 574.45, "RPBE": 574.52, "PBEsol": 574.49}], "agreement": {"margin": 0.1, "all methods": {"on_each_member's_sign": {"agree": 2, "disagree": 0}, "on_each_pair's_order": {"agree": 1, "disagree": 0}}, "RPBE against r²SCAN": {"on_each_member's_sign": {"agree": 2, "disagree": 0}, "on_each_pair's_order": {"agree": 1, "disagree": 0}, "mean_difference": 0.075, "mean_absolute_difference_as_percent_of_the_mean_size": 0.0, "mean_absolute_difference_in_changes_between_members_as_percent_of_their_mean_size": 6.3}, "PBEsol against r²SCAN": {"on_each_member's_sign": {"agree": 2, "disagree": 0}, "on_each_pair's_order": {"agree": 1, "disagree": 0}, "mean_difference": 0.04, "mean_absolute_difference_as_percent_of_the_mean_size": 0.0, "mean_absolute_difference_in_changes_between_members_as_percent_of_their_mean_size": 0.0}}}, {"quantity": "shift from free Cr(CO)6's Cr bonded to 6 C, in eV", "methods_and_checks": ["Plane-wave PAW DFT in VASP 6.6.1, as the difference of total energies with and without a core hole, corrected on a surface for the hole's periodic images. Each functional takes the same structure, which r²SCAN+rVV10 in our DFT code relaxed, mostly from a learned potential's proposal. Each element's binding energies are tied to one measured line, so the functionals' agreement on their size shows little, and it's their changes between members that test them. The runs have a frozen core, and on our test molecules r²SCAN's 2p shifts of Al, Si, P and S were on average 6 to 7% larger than all-electron PySCF's, by up to 0.6 eV, and some metals' were off by as large a share or more. A small shift whose initial- and final-state parts nearly cancel can be off by a larger one. A member with unlike atoms of an element gives the sort that its note names. Unless the quantity names an element, that atom can be of another element from one member to the next, as the one that binds comes first. Outside metals each face has its own zero, its vacuum level, so a change of binding energy between faces includes that of their potentials, and spectra wouldn't show it as it stands. Members can differ in their site and coverage, and their own records have the known errors."], "members": [{"member": "bare Ru(0001)", "note": "2p3/2 of Cr in Cr(CO)6, bonded to 6 C, and to 3 Ru of the surface; counted from free Cr(CO)6's Cr bonded to 6 C; its sort is unchecked against measurements", "r²SCAN": -2.32, "RPBE": -2.35, "PBEsol": -2.19}, {"member": "Ru(0001), with a quarter layer of O in hcp hollows (2×2)", "note": "2p3/2 of Cr in Cr(CO)6, bonded to 6 C, and to 3 Ru of the surface; counted from free Cr(CO)6's Cr bonded to 6 C; its sort is unchecked against measurements", "r²SCAN": -2.0, "RPBE": -2.05, "PBEsol": -1.91}], "agreement": {"margin": 0.1, "all methods": {"on_each_member's_sign": {"agree": 2, "disagree": 0}, "on_each_pair's_order": {"agree": 1, "disagree": 0}}, "RPBE against r²SCAN": {"on_each_member's_sign": {"agree": 2, "disagree": 0}, "on_each_pair's_order": {"agree": 1, "disagree": 0}, "mean_difference": -0.04, "mean_absolute_difference_as_percent_of_the_mean_size": 1.9, "mean_absolute_difference_in_changes_between_members_as_percent_of_their_mean_size": 6.2}, "PBEsol against r²SCAN": {"on_each_member's_sign": {"agree": 2, "disagree": 0}, "on_each_pair's_order": {"agree": 1, "disagree": 0}, "mean_difference": 0.11, "mean_absolute_difference_as_percent_of_the_mean_size": 5.1, "mean_absolute_difference_in_changes_between_members_as_percent_of_their_mean_size": 12.5}}}, {"quantity": "O 1s binding energy from the Fermi level, in eV", "methods_and_checks": ["Plane-wave PAW DFT in VASP 6.6.1, as the difference of total energies with and without a core hole, corrected on a surface for the hole's periodic images. Each functional takes the same structure, which r²SCAN+rVV10 in our DFT code relaxed, mostly from a learned potential's proposal. Each element's binding energies are tied to one measured line, so the functionals' agreement on their size shows little, and it's their changes between members that test them. The runs have a frozen core, and on our test molecules r²SCAN's 2p shifts of Al, Si, P and S were on average 6 to 7% larger than all-electron PySCF's, by up to 0.6 eV, and some metals' were off by as large a share or more. A small shift whose initial- and final-state parts nearly cancel can be off by a larger one. A member with unlike atoms of an element gives the sort that its note names. Unless the quantity names an element, that atom can be of another element from one member to the next, as the one that binds comes first. Outside metals each face has its own zero, its vacuum level, so a change of binding energy between faces includes that of their potentials, and spectra wouldn't show it as it stands. Members can differ in their site and coverage, and their own records have the known errors."], "members": [{"member": "bare Ru(0001)", "note": "1s of O in Cr(CO)6, bonded to C, and to Ru of the surface; its sort is unchecked against measurements", "r²SCAN": 530.82, "RPBE": 530.84, "PBEsol": 530.98}, {"member": "Ru(0001), with a quarter layer of O in hcp hollows (2×2)", "note": "1s of O in Cr(CO)6, bonded to C, and to Ru of the surface; its sort is unchecked against measurements", "r²SCAN": 531.09, "RPBE": 531.1, "PBEsol": 531.25}], "agreement": {"margin": 0.1, "all methods": {"on_each_member's_sign": {"agree": 2, "disagree": 0}, "on_each_pair's_order": {"agree": 1, "disagree": 0}}, "RPBE against r²SCAN": {"on_each_member's_sign": {"agree": 2, "disagree": 0}, "on_each_pair's_order": {"agree": 1, "disagree": 0}, "mean_difference": 0.015, "mean_absolute_difference_as_percent_of_the_mean_size": 0.0, "mean_absolute_difference_in_changes_between_members_as_percent_of_their_mean_size": 3.7}, "PBEsol against r²SCAN": {"on_each_member's_sign": {"agree": 2, "disagree": 0}, "on_each_pair's_order": {"agree": 1, "disagree": 0}, "mean_difference": 0.16, "mean_absolute_difference_as_percent_of_the_mean_size": 0.0, "mean_absolute_difference_in_changes_between_members_as_percent_of_their_mean_size": 0.0}}}, {"quantity": "shift from free Cr(CO)6's O bonded to C, in eV", "methods_and_checks": ["Plane-wave PAW DFT in VASP 6.6.1, as the difference of total energies with and without a core hole, corrected on a surface for the hole's periodic images. Each functional takes the same structure, which r²SCAN+rVV10 in our DFT code relaxed, mostly from a learned potential's proposal. Each element's binding energies are tied to one measured line, so the functionals' agreement on their size shows little, and it's their changes between members that test them. The runs have a frozen core, and on our test molecules r²SCAN's 2p shifts of Al, Si, P and S were on average 6 to 7% larger than all-electron PySCF's, by up to 0.6 eV, and some metals' were off by as large a share or more. A small shift whose initial- and final-state parts nearly cancel can be off by a larger one. A member with unlike atoms of an element gives the sort that its note names. Unless the quantity names an element, that atom can be of another element from one member to the next, as the one that binds comes first. Outside metals each face has its own zero, its vacuum level, so a change of binding energy between faces includes that of their potentials, and spectra wouldn't show it as it stands. Members can differ in their site and coverage, and their own records have the known errors."], "members": [{"member": "bare Ru(0001)", "note": "1s of O in Cr(CO)6, bonded to C, and to Ru of the surface; counted from free Cr(CO)6's O bonded to C; its sort is unchecked against measurements", "r²SCAN": -4.05, "RPBE": -3.97, "PBEsol": -3.75}, {"member": "Ru(0001), with a quarter layer of O in hcp hollows (2×2)", "note": "1s of O in Cr(CO)6, bonded to C, and to Ru of the surface; counted from free Cr(CO)6's O bonded to C; its sort is unchecked against measurements", "r²SCAN": -3.61, "RPBE": -3.55, "PBEsol": -3.35}], "agreement": {"margin": 0.1, "all methods": {"on_each_member's_sign": {"agree": 2, "disagree": 0}, "on_each_pair's_order": {"agree": 1, "disagree": 0}}, "RPBE against r²SCAN": {"on_each_member's_sign": {"agree": 2, "disagree": 0}, "on_each_pair's_order": {"agree": 1, "disagree": 0}, "mean_difference": 0.07, "mean_absolute_difference_as_percent_of_the_mean_size": 1.8, "mean_absolute_difference_in_changes_between_members_as_percent_of_their_mean_size": 4.5}, "PBEsol against r²SCAN": {"on_each_member's_sign": {"agree": 2, "disagree": 0}, "on_each_pair's_order": {"agree": 1, "disagree": 0}, "mean_difference": 0.28, "mean_absolute_difference_as_percent_of_the_mean_size": 7.3, "mean_absolute_difference_in_changes_between_members_as_percent_of_their_mean_size": 9.1}}}, {"quantity": "C 1s binding energy from the Fermi level, in eV", "methods_and_checks": ["Plane-wave PAW DFT in VASP 6.6.1, as the difference of total energies with and without a core hole, corrected on a surface for the hole's periodic images. Each functional takes the same structure, which r²SCAN+rVV10 in our DFT code relaxed, mostly from a learned potential's proposal. Each element's binding energies are tied to one measured line, so the functionals' agreement on their size shows little, and it's their changes between members that test them. The runs have a frozen core, and on our test molecules r²SCAN's 2p shifts of Al, Si, P and S were on average 6 to 7% larger than all-electron PySCF's, by up to 0.6 eV, and some metals' were off by as large a share or more. A small shift whose initial- and final-state parts nearly cancel can be off by a larger one. A member with unlike atoms of an element gives the sort that its note names. Unless the quantity names an element, that atom can be of another element from one member to the next, as the one that binds comes first. Outside metals each face has its own zero, its vacuum level, so a change of binding energy between faces includes that of their potentials, and spectra wouldn't show it as it stands. Members can differ in their site and coverage, and their own records have the known errors."], "members": [{"member": "bare Ru(0001)", "note": "1s of C in Cr(CO)6, bonded to O and Cr, and to 3 Ru of the surface; its sort is unchecked against measurements", "r²SCAN": 285.22, "RPBE": 285.24, "PBEsol": 285.45}, {"member": "Ru(0001), with a quarter layer of O in hcp hollows (2×2)", "note": "1s of C in Cr(CO)6, bonded to O and Cr, and to 3 Ru of the surface; its sort is unchecked against measurements", "r²SCAN": 285.37, "RPBE": 285.37, "PBEsol": 285.59}], "agreement": {"margin": 0.1, "all methods": {"on_each_member's_sign": {"agree": 2, "disagree": 0}, "on_each_pair's_order": {"agree": 1, "disagree": 0}}, "RPBE against r²SCAN": {"on_each_member's_sign": {"agree": 2, "disagree": 0}, "on_each_pair's_order": {"agree": 1, "disagree": 0}, "mean_difference": 0.01, "mean_absolute_difference_as_percent_of_the_mean_size": 0.0, "mean_absolute_difference_in_changes_between_members_as_percent_of_their_mean_size": 13.3}, "PBEsol against r²SCAN": {"on_each_member's_sign": {"agree": 2, "disagree": 0}, "on_each_pair's_order": {"agree": 1, "disagree": 0}, "mean_difference": 0.225, "mean_absolute_difference_as_percent_of_the_mean_size": 0.1, "mean_absolute_difference_in_changes_between_members_as_percent_of_their_mean_size": 6.7}}}, {"quantity": "shift from free Cr(CO)6's C bonded to O and Cr, in eV", "methods_and_checks": ["Plane-wave PAW DFT in VASP 6.6.1, as the difference of total energies with and without a core hole, corrected on a surface for the hole's periodic images. Each functional takes the same structure, which r²SCAN+rVV10 in our DFT code relaxed, mostly from a learned potential's proposal. Each element's binding energies are tied to one measured line, so the functionals' agreement on their size shows little, and it's their changes between members that test them. The runs have a frozen core, and on our test molecules r²SCAN's 2p shifts of Al, Si, P and S were on average 6 to 7% larger than all-electron PySCF's, by up to 0.6 eV, and some metals' were off by as large a share or more. A small shift whose initial- and final-state parts nearly cancel can be off by a larger one. A member with unlike atoms of an element gives the sort that its note names. Unless the quantity names an element, that atom can be of another element from one member to the next, as the one that binds comes first. Outside metals each face has its own zero, its vacuum level, so a change of binding energy between faces includes that of their potentials, and spectra wouldn't show it as it stands. Members can differ in their site and coverage, and their own records have the known errors."], "members": [{"member": "bare Ru(0001)", "note": "1s of C in Cr(CO)6, bonded to O and Cr, and to 3 Ru of the surface; counted from free Cr(CO)6's C bonded to O and Cr; its sort is unchecked against measurements", "r²SCAN": -3.29, "RPBE": -3.11, "PBEsol": -2.93}, {"member": "Ru(0001), with a quarter layer of O in hcp hollows (2×2)", "note": "1s of C in Cr(CO)6, bonded to O and Cr, and to 3 Ru of the surface; counted from free Cr(CO)6's C bonded to O and Cr; its sort is unchecked against measurements", "r²SCAN": -2.98, "RPBE": -2.82, "PBEsol": -2.67}], "agreement": {"margin": 0.1, "all methods": {"on_each_member's_sign": {"agree": 2, "disagree": 0}, "on_each_pair's_order": {"agree": 1, "disagree": 0}}, "RPBE against r²SCAN": {"on_each_member's_sign": {"agree": 2, "disagree": 0}, "on_each_pair's_order": {"agree": 1, "disagree": 0}, "mean_difference": 0.17, "mean_absolute_difference_as_percent_of_the_mean_size": 5.4, "mean_absolute_difference_in_changes_between_members_as_percent_of_their_mean_size": 6.5}, "PBEsol against r²SCAN": {"on_each_member's_sign": {"agree": 2, "disagree": 0}, "on_each_pair's_order": {"agree": 1, "disagree": 0}, "mean_difference": 0.335, "mean_absolute_difference_as_percent_of_the_mean_size": 10.7, "mean_absolute_difference_in_changes_between_members_as_percent_of_their_mean_size": 16.1}}}, {"quantity": "shift from the substrate's own line, of a surface atom that the species has changed, in eV", "methods_and_checks": ["Plane-wave PAW DFT in VASP 6.6.1, as the difference of total energies with and without a core hole, corrected on a surface for the hole's periodic images. Each functional takes the same structure, which r²SCAN+rVV10 in our DFT code relaxed, mostly from a learned potential's proposal. Each element's binding energies are tied to one measured line, so the functionals' agreement on their size shows little, and it's their changes between members that test them. The runs have a frozen core, and on our test molecules r²SCAN's 2p shifts of Al, Si, P and S were on average 6 to 7% larger than all-electron PySCF's, by up to 0.6 eV, and some metals' were off by as large a share or more. A small shift whose initial- and final-state parts nearly cancel can be off by a larger one. A member with unlike atoms of an element gives the sort that its note names. Unless the quantity names an element, that atom can be of another element from one member to the next, as the one that binds comes first. Outside metals each face has its own zero, its vacuum level, so a change of binding energy between faces includes that of their potentials, and spectra wouldn't show it as it stands. Members can differ in their site and coverage, and their own records have the known errors."], "members": [{"member": "bare Ru(0001)", "note": "3d5/2 of surface Ru bonded to 9 Ru, and to O and C of the species; its sort is unchecked against measurements", "r²SCAN": -0.04, "RPBE": -0.04, "PBEsol": -0.04}, {"member": "Ru(0001), with a quarter layer of O in hcp hollows (2×2)", "note": "3d5/2 of surface Ru bonded to 9 Ru, and to O and C of the species; its sort is unchecked against measurements", "r²SCAN": -0.16, "RPBE": -0.14, "PBEsol": -0.13}], "agreement": {"margin": 0.1, "all methods": {"on_each_member's_sign": {"agree": 1, "disagree": 0, "too_close_to_tell": 1}, "on_each_pair's_order": {"agree": 0, "disagree": 0, "too_close_to_tell": 1}}, "RPBE against r²SCAN": {"on_each_member's_sign": {"agree": 1, "disagree": 0, "too_close_to_tell": 1}, "on_each_pair's_order": {"agree": 0, "disagree": 0, "too_close_to_tell": 1}, "mean_difference": 0.01, "mean_absolute_difference_as_percent_of_the_mean_size": null, "mean_absolute_difference_in_changes_between_members_as_percent_of_their_mean_size": 16.7}, "PBEsol against r²SCAN": {"on_each_member's_sign": {"agree": 1, "disagree": 0, "too_close_to_tell": 1}, "on_each_pair's_order": {"agree": 0, "disagree": 0, "too_close_to_tell": 1}, "mean_difference": 0.015, "mean_absolute_difference_as_percent_of_the_mean_size": null, "mean_absolute_difference_in_changes_between_members_as_percent_of_their_mean_size": 25.0}}}]}